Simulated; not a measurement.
{"formula": "MgTiAuZn", "space_group": "F-43m", "property": "optical response and colour of a metal", "method": {"name": "r²SCAN", "program": "dft", "known_error": "In our tests on 21 metals, its reflectance near 633 nm missed the measured one by 4 percentage points in the median, but by 19 to 28 in copper, TiN and AuAl₂, and in an earlier test by 38 in VN."}, "notes": ["The spectrum is that of independent particles, without local fields or spin–orbit coupling. The free electrons' damping isn't calculated, but taken as 0.1 eV. The transitions between bands are smeared by 0.1 eV, and their lifetimes, which would smooth peaks and dips, are left out.", "A reflectance is a flat surface's at normal incidence, and the colour is that of its mirror reflection in daylight. They and ε are means over polarisations. The film is free-standing and has that mean ε, and the sunlight is AM1.5G. The sphere is far smaller than the wavelength, and a value for a range is a mean over photon energy. The dip is the lowest clear local minimum from 390 to 750 nm, and its place is only rough.", "r²SCAN puts the filled d bands of Au too high, so any transitions from them begin too low, in a true metal by some tenths of an eV.", "The lowest plasmon is taken as the first energy at which ε₁ rises through zero with an ε₂ under 2, or under 5 if that zero is sharp. The strongest peak of energy loss can lie far higher. Over 8 eV ε₁ often grazes zero, so the plasmon can be many eV wide, and another zero could have counted. Its energy hasn't been tested against measurement."], "values": {"unscreened_plasma_energy_of_free_electrons_eV": 4.16, "lowest_plasmon_eV": 12.88, "interband_onset_eV": null, "reflectance_percent": {"450 nm": 44, "550 nm": 45, "633 nm": 52, "650 nm": 52}, "permittivity_at_633_nm": {"ε1": -1.8, "ε2": 16}, "dip_in_reflectance": {"wavelength_nm": 400, "reflectance_percent": 34}, "interband_ε2": {"0.5 eV": 17, "0.75 eV": 43, "1 eV": 42, "1.25 eV": 25, "1.5 eV": 19, "2 eV": 15, "3 eV": 9.0, "5 eV": 11}, "plasmonic_quality_−ε1/ε2_at_633_nm": 0.11, "colour_CIELAB": {"L*": 73, "a*": 5, "b*": 3, "C*": 6}, "sunlight_absorbed_by_an_opaque_piece_percent": 46, "daylight_through_a_10_nm_film_percent": 34, "absorption_of_a_small_sphere_in_water_um2_per_um3": {"400 to 700 nm": 19, "700 to 1350 nm": 6.2}, "mean_interband_ε2_from_800_to_2500_nm": 31}, "structure": {"cell": {"a": 6.412}, "sites": [["Mg", "4a", 0, 0, 0], ["Ti", "4b", 0.5, 0.5, 0.5], ["Au", "4c", 0.25, 0.25, 0.25], ["Zn", "4d", 0.75, 0.75, 0.75]], "relaxed_in": "r²SCAN", "starting_structure": "a calculated one from the Alexandria database"}, "ground_state": {"method": "r²SCAN", "program": "dft", "energy_above_hull_meV_per_atom": 98, "magnetic_order": "none"}, "notes_on_the_results": {"notes": ["The mean ε₁ first rises through zero at 0.59 eV, but with an ε₂ of 28 that is too damped to count as a plasmon. The lowest zero that is sharp, or has little loss, is the plasmon at 12.88 eV.", "Up to 8 eV, the mean ε₂ of the transitions between bands has local peaks of 45 at 0.9 eV, 19 at 4.4 eV and 8.7 at 6.1 eV. It is already over 1 at 0.3 eV, the lowest energy that is looked at, so no onset is given. A clear window, in which it stays under 1 just above the plasmon, is looked for only where the plasmon lies under 5 eV.", "Between 0.5 and 5 eV, a small sphere of it in water absorbs with its most prominent peak at 3.00 eV, where its cross-section for each volume is 29 μm² per μm³ and ε is 0.78 + 9.0i. By 5 eV that cross-section has risen further, to 45. The sphere's plasmon needs ε₁ near −3.5 and a small ε₂."]}, "run_times": {"this_property": ["r²SCAN single point with independent-particle optics (4 atoms, 1,024 k-points, 53 bands, k·p interpolation between the k-points): 13 s on 4 vCPUs (AMD EPYC)."]}}